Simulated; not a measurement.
{"formula": "InCrAsO6", "space_group": "P4_2nm", "property": "orbital make-up of the electronic states", "method": {"name": "r²SCAN+U (U = 1 eV on Cr), with Löwdin's projections of the states", "program": "our DFT code", "known_error": "In our tests on eleven compounds of Cr to Ni, VASP's U, which acts on other orbitals than our DFT code's, gave the d states 1 to 9 points more of the valence edge, in one made the lowest empty state another band's, and moved the d states' centre up by up to 0.4 eV and the anion's p down by up to 0.6 in the five where those were compared, while another choice of orbitals often changes a share by 10 to 60% of itself."}, "notes": ["Our DFT code projects the states on free atoms' orbitals, made orthogonal by Löwdin's method, and our own script averages over energy, so counts and shares are approximate.", "A shell's centre is the mean energy of the middle 80% of its filled states, over all its element's atoms, and its marks are the means around their 10% and 90% points. Its count includes its share of the bonds, so a formally empty shell has one too.", "What a shell has below the lowest energy that is counted, as in the 2s bands of N, O and F, is left out, so its count can be short.", "Energies are from the valence-band top, and states are counted down to −12 eV, or −17 for In 5s and As 4s. A shell may have gaps between its marks, so its centre is a mean and needn't be a level. Weight in a distant band can pull a mark far out, and the centre too.", "The U lowers the filled states of the shell that it acts on and raises the empty ones, so these figures depend on its size.", "The shares of the highest filled and the lowest empty state are means over any states that are degenerate with them. Those within 0.3 eV can differ, since a flatter band nearby can outweigh that state.", "The rest of the states lies in shells that aren't named, such as most elements' outer s, or in no orbital, as between the atoms. Most metals' empty p shells aren't projected on, so their neighbours' counts and shares take in part of that weight.", "These states are calculated without spin–orbit coupling, which would split In 5p.", "The remaining notes are on the crystal's structure and ground state.", "r²SCAN+U can choose the wrong magnetic order, or give one to a crystal that really has none."], "caution": "The crystal's structure or ground state is in some doubt; see the notes after the results.", "structure": {"cell": {"a": 4.548, "c": 9.026}, "sites": [["In", "2a", 0, 0, 0], ["Cr", "2a", 0, 0, 0.3306], ["As", "2a", 0, 0, 0.6638], ["O", "4c", 0.1767, 0.1767, 0.5041], ["O", "4c", 0.2036, 0.2036, 0.8133], ["O", "4c", 0.2166, 0.2166, 0.1777]], "relaxed_in": "r²SCAN+U (U = 1 eV on Cr)", "starting_structure": "a calculated one from the Alexandria database"}, "values": {"filled_shells": {"In 5s": {"electrons_per_atom": 0.5, "centre_eV": -5.74, "lower_mark_eV": -8.0, "upper_mark_eV": -2.6}, "In 5p": {"electrons_per_atom": 0.7, "centre_eV": -4.21, "lower_mark_eV": -7.0, "upper_mark_eV": -1.8}, "Cr 3d": {"electrons_per_atom": 3.9, "centre_eV": -3.08, "lower_mark_eV": -6.0, "upper_mark_eV": -0.6}, "As 4s": {"electrons_per_atom": 0.7, "centre_eV": -9.93, "lower_mark_eV": -11.2, "upper_mark_eV": -8.0}, "As 4p": {"electrons_per_atom": 1.1, "centre_eV": -6.02, "lower_mark_eV": -7.0, "upper_mark_eV": -3.7}, "O 2p": {"electrons_per_atom": 4.9, "centre_eV": -3.14, "lower_mark_eV": -6.5, "upper_mark_eV": -0.8}}, "shares_within_0.3_eV_of_the_valence_band_top_percent": {"O 2p": 67, "Cr 3d": 29, "As 4p": 1, "the rest": 3}, "shares_within_0.3_eV_of_the_conduction_band_bottom_percent": {"Cr 3d": 54, "O 2p": 41, "In 5p": 1, "the rest": 4}, "shares_of_the_highest_filled_state_percent": {"O 2p": 100}, "shares_of_the_lowest_empty_state_percent": {"Cr 3d": 53, "O 2p": 42, "the rest": 5}, "other_spins_edge_below_the_valence_band_top_eV": 0.17, "other_spins_edge_above_the_conduction_band_bottom_eV": 1.85, "top_and_bottom_have_opposite_spins": false}, "ground_state": {"method": "r²SCAN+U", "program": "our DFT code", "energy_above_hull_meV_per_atom": 127, "magnetic_order": "ferromagnetic"}, "notes_on_the_results": {"notes": ["The remaining notes are on the crystal's structure and ground state.", "The electrons with a U may settle in several states, and this is the lowest that a search found in this cell.", "In our tests on oxides of tetravalent or pentavalent Cr, so narrow a gap in r²SCAN with a U was typically a quarter of HSE06's. So it may be several times too narrow, though the only one that we could set against measurement was too wide."]}, "run_times": {"this_property": ["Our DFT code, r²SCAN+U single point with density of states (18 atoms, 196 k-points, 864-point k-mesh for the density of states, spin-polarised): 67 s on 16 vCPUs (AMD EPYC)."]}}